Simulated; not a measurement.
{"material": "amorphous SiO₂/largely crystalline HfO₂ with an oxide layer of 75% Al and 25% Ca", "family": "dipole layers between amorphous silica and largely crystalline hafnia", "design": {"dopant": "Ca", "codopant": "Al", "share": 75}, "added_cations_1e14_per_cm2": {"Al": 5.44, "Ca": 1.81}, "method": "Learned potentials made this structure. NEP89 quenched the two films, and PET-MAD relaxed them, and then, with every mass set to 25 u, melted the middle of the stack at 5000 K, held it at 3200 K for 4.5 ps, cooled it to 1400 K in 9 ps and then to 100 K, and relaxed it. r²SCAN at 500 eV (PAW, Γ point, dipole correction) then relaxed it for up to 12 steps, towards 0.12 eV/Å. Atoms tagged 0 stayed where the potentials put them, and those tagged 2 moved as one body. The undoped stacks' and crystalline oxides' values were calculated beforehand in the DFT code, with the same PAW files. A threshold shift is the vacuum step of a blank, which is the same stack with a layer of HfO₂, less this stack's.", "check_against_measurements": "This method missed its check: for six elements, differences between mean shifts were 0.32 V off, where 0.25 was allowed and predicting no change gives 0.44. That supports a large change's direction, and not its size. The other quantities are unchecked. Measured with Al alone, in other stacks: +40 mV for each 10¹⁴/cm² (Suarez-Segovia et al., IEEE Electron Device Letters), and +0.12 V for 0.56 nm of its oxide (Zheng et al., IEEE Transactions on Electron Devices, 2022). No measured shift was compared for Ca.", "limits": "There is no silicon channel, gate metal or fixed charge, and the layer was put at the interface by hand. The potentials have no explicit long-range electrostatics. PET-MAD's energies favour large dipoles more than r²SCAN's do, so it probably exaggerates differences between layers. The slab's free faces can set its gap. The melt's height is fixed by an assumed volume for each oxide, which the added thickness mostly repeats.", "note": "This is one small glass. Its step scatters from glass to glass by 0.6 to 1.2 V, depending on the layer, so only the mean of many is a prediction. A state's shares are as the DFT code divides it among the atoms, and another division would give other shares.", "zero_of_the_shifts": "The blank only adds HfO₂ to HfO₂, which should shift nothing, yet its vacuum step lies 0.26 ± 0.05 V from that of the stack with no layer, for an unknown cause. So the zero of these shifts is unsure by about that much, and those from the blank were mostly more negative than the measured ones. This layer's mean shift is negative from the blank and positive from the stack with no layer, so the calculation doesn't show which way it moves a threshold.", "threshold_shift_of_all_cells_V": {"mean": -0.211, "standard_error": 0.076, "cells": 126, "mean_from_the_stack_with_no_layer": 0.06}, "r2SCAN": {"vacuum_step_hafnia_less_silica_eV": -2.164, "slab_gap_eV": 4.299, "highest_filled_state_shares": {"Si": 0.02, "O": 0.94, "Hf": 0.03, "Al": 0.02, "Ca": 0.0}, "lowest_empty_state_shares": {"Si": 0.0, "O": 0.4, "Hf": 0.6, "Al": 0.0, "Ca": 0.0}, "threshold_shift_V": 0.47, "largest_force_left_eV_per_angstrom": 0.471, "dopants": {"Al": {"effective_coordination_number": 4.05, "oxygen_bond_angstrom": 1.776, "share_of_its_oxygens_on_Si": 0.52, "share_of_its_oxygens_on_Hf": 0.57}, "Ca": {"effective_coordination_number": 6.61, "oxygen_bond_angstrom": 2.461, "share_of_its_oxygens_on_Si": 0.71, "share_of_its_oxygens_on_Hf": 0.5}}, "Si_O_Si_bridges": 40, "oxygens_on_one_Si": 17, "O_O_bonds": 0}, "structure_from_the_learned_potentials": {"cell_angstrom": [10.5, 10.5, 28.0], "elements": "Si O O O O O Si O O O O O Si Si O Si O O O Si O O O Si O Si Si Si O O Si Si O Si Si Si O O O Si Si O Si O O Si O O O O O Si O Si O O O O Si O Si O Si O O O O O O O O O O O O O O O Hf Hf O O O O O Hf Hf Hf Hf O O O O O O O Hf O Hf Hf O Hf O Hf Hf O O O O O Hf O O O O O O Hf O O O Hf O O Hf Hf O Hf O O Hf O Hf Hf O Hf O O O O O O Hf Hf O Al O O Ca Al O O O O Al Al O O Ca Al Al O O", "tags": "1101111100111111100001001000011101100010000010000010101010100010111001111112221212212121112122112122222122211121121221121211111222122122111222111111111111111111111", "positions_angstrom": [[9.043, 2.95, 11.136], [9.696, 2.363, 12.5], [5.498, 1.942, 7.581], [4.002, 9.928, 10.91], [8.196, 9.23, 15.69], [3.339, 7.774, 10.115], [2.513, 6.679, 9.273], [1.152, 2.723, 14.323], [8.62, 5.064, 6.482], [3.021, 6.167, 7.788], [2.951, 4.031, 12.518], [9.19, 4.566, 11.022], [3.927, 8.326, 11.565], [5.997, 3.096, 11.844], [0.4, 5.857, 15.228], [8.774, 6.056, 10.49], [6.106, 8.384, 9.198], [2.45, 4.68, 5.579], [6.457, 4.384, 7.81], [3.416, 8.642, 6.042], [3.221, 0.674, 7.221], [8.469, 5.916, 8.894], [1.993, 8.897, 6.838], [6.089, 3.212, 6.759], [7.268, 6.606, 11.014], [8.752, 9.887, 7.104], [2.376, 6.126, 6.273], [6.188, 8.374, 7.593], [5.011, 3.895, 5.756], [3.686, 1.69, 9.692], [3.615, 5.082, 11.522], [3.872, 0.969, 11.138], [9.232, 0.253, 5.804], [6.789, 8.207, 10.66], [0.697, 7.301, 15.753], [0.744, 7.982, 7.365], [3.233, 3.182, 7.574], [9.786, 8.64, 7.276], [1.099, 7.432, 8.876], [7.53, 5.58, 7.597], [8.826, 3.444, 6.383], [0.48, 1.343, 7.422], [0.002, 1.269, 5.862], [3.533, 9.895, 5.012], [2.669, 5.331, 10.211], [3.462, 3.5, 5.975], [7.404, 2.807, 5.911], [4.726, 8.61, 6.976], [8.807, 0.345, 8.423], [3.287, 2.171, 5.068], [8.028, 6.561, 14.749], [3.953, 1.818, 8.123], [7.406, 2.753, 11.109], [2.821, 0.724, 5.615], [1.725, 0.223, 14.626], [9.991, 2.781, 5.455], [2.634, 1.198, 12.263], [9.069, 2.975, 7.925], [7.676, 8.151, 14.569], [6.768, 6.92, 7.175], [9.789, 1.638, 8.482], [0.836, 6.633, 6.435], [10.033, 2.654, 14.046], [7.237, 9.408, 6.93], [5.1, 1.753, 11.851], [9.906, 2.077, 10.041], [9.786, 7.122, 11.105], [3.229, 7.18, 5.361], [1.272, 0.677, 5.101], [5.596, 8.272, 11.781], [5.154, 4.392, 11.231], [8.041, 9.173, 10.726], [1.017, 10.471, 17.009], [2.499, 3.273, 17.764], [0.617, 8.452, 14.627], [10.028, 5.316, 22.939], [1.97, 5.322, 22.978], [7.538, 3.574, 21.17], [5.716, 3.288, 15.372], [0.822, 0.066, 22.559], [5.45, 3.222, 17.392], [10.065, 3.566, 20.981], [1.972, 8.816, 22.978], [8.309, 8.621, 13.214], [4.772, 5.328, 22.92], [2.179, 1.682, 16.282], [3.403, 8.821, 21.443], [0.536, 3.363, 18.703], [9.792, 6.865, 18.666], [3.552, 0.336, 16.98], [4.774, 1.827, 22.921], [0.876, 1.552, 19.306], [10.064, 7.068, 20.982], [4.813, 7.073, 20.961], [3.736, 2.483, 14.939], [3.939, 1.758, 19.392], [8.656, 5.324, 21.466], [4.48, 7.149, 17.281], [8.655, 1.824, 21.466], [0.823, 7.069, 22.56], [7.541, 7.076, 21.17], [6.063, 0.076, 22.553], [4.772, 8.825, 22.917], [2.453, 7.127, 18.414], [0.824, 3.568, 22.56], [2.284, 0.068, 21.16], [4.812, 3.571, 20.965], [6.007, 8.001, 14.828], [0.253, 2.624, 16.867], [3.512, 5.576, 19.314], [6.065, 3.575, 22.553], [8.901, 2.778, 18.562], [8.932, 8.84, 19.234], [7.212, 5.326, 22.983], [6.234, 3.517, 13.404], [2.287, 3.571, 21.163], [10.028, 8.824, 22.938], [0.154, 10.234, 18.866], [7.017, 7.333, 17.451], [1.974, 1.817, 22.978], [8.666, 5.389, 19.435], [6.065, 7.076, 22.55], [6.023, 5.126, 18.956], [0.231, 9.764, 12.188], [7.551, 9.37, 17.724], [5.514, 7.104, 19.008], [3.63, 8.654, 19.26], [3.404, 1.82, 21.446], [7.215, 1.827, 22.988], [7.537, 0.077, 21.171], [4.244, 3.676, 18.804], [7.212, 8.827, 22.984], [3.403, 5.323, 21.446], [4.661, 10.491, 18.672], [2.284, 7.071, 21.158], [8.655, 8.826, 21.464], [0.974, 8.376, 19.019], [5.66, 5.226, 15.469], [0.902, 5.671, 18.606], [4.811, 0.074, 20.964], [10.032, 1.818, 22.934], [10.063, 0.064, 20.979], [10.25, 10.001, 15.53], [7.592, 4.218, 18.029], [6.177, 8.986, 19.22], [9.394, 8.73, 11.786], [9.195, 3.93, 14.45], [3.042, 8.865, 12.906], [3.343, 9.069, 15.257], [1.742, 10.127, 12.884], [6.254, 0.325, 17.54], [3.952, 6.516, 12.231], [8.904, 5.327, 17.046], [2.163, 7.439, 16.447], [9.236, 5.399, 15.31], [2.671, 2.635, 13.439], [10.087, 7.864, 16.85], [7.581, 2.92, 16.285], [6.099, 6.096, 12.992], [9.043, 2.009, 16.788], [5.857, 6.817, 16.165], [9.12, 0.299, 17.484], [9.507, 1.362, 15.009]]}, "structure_after_r2SCAN": {"cell_angstrom": [10.5, 10.5, 28.0], "elements": "Si O O O O O Si O O O O O Si Si O Si O O O Si O O O Si O Si Si Si O O Si Si O Si Si Si O O O Si Si O Si O O Si O O O O O Si O Si O O O O Si O Si O Si O O O O O O O O O O O O O O O Hf Hf O O O O O Hf Hf Hf Hf O O O O O O O Hf O Hf Hf O Hf O Hf Hf O O O O O Hf O O O O O O Hf O O O Hf O O Hf Hf O Hf O O Hf O Hf Hf O Hf O O O O O O Hf Hf O Al O O Ca Al O O O O Al Al O O Ca Al Al O O", "tags": "1101111100111111100001001000011101100010000010000010101010100010111001111112221212212121112122112122222122211121121221121211111222122122111222111111111111111111111", "positions_angstrom": [[8.954, 2.889, 11.051], [9.465, 2.124, 12.371], [5.498, 1.942, 7.581], [4.023, 9.83, 10.844], [8.002, 9.068, 15.65], [3.385, 7.683, 10.048], [2.47, 6.635, 9.25], [0.929, 2.486, 14.143], [8.62, 5.064, 6.482], [3.021, 6.167, 7.788], [2.842, 3.926, 12.452], [9.173, 4.503, 11.037], [3.938, 8.214, 11.505], [5.908, 3.021, 11.688], [0.247, 5.526, 14.822], [8.783, 5.987, 10.482], [6.16, 8.381, 9.204], [2.45, 4.68, 5.579], [6.457, 4.384, 7.81], [3.416, 8.642, 6.042], [3.221, 0.674, 7.221], [8.484, 5.896, 8.892], [1.993, 8.897, 6.838], [6.089, 3.212, 6.759], [7.285, 6.547, 11.011], [8.752, 9.887, 7.104], [2.376, 6.126, 6.273], [6.188, 8.374, 7.593], [5.011, 3.895, 5.756], [3.655, 1.649, 9.677], [3.5, 4.977, 11.448], [3.87, 0.868, 11.076], [9.232, 0.253, 5.804], [6.79, 8.134, 10.667], [0.597, 6.924, 15.442], [0.744, 7.982, 7.365], [3.233, 3.182, 7.574], [9.786, 8.64, 7.276], [1.079, 7.436, 8.884], [7.53, 5.58, 7.597], [8.826, 3.444, 6.383], [0.48, 1.343, 7.422], [0.002, 1.269, 5.862], [3.533, 9.895, 5.012], [2.511, 5.287, 10.184], [3.462, 3.5, 5.975], [7.404, 2.807, 5.911], [4.726, 8.61, 6.976], [8.807, 0.345, 8.423], [3.287, 2.171, 5.068], [7.941, 6.376, 14.373], [3.953, 1.818, 8.123], [7.315, 2.759, 10.917], [2.821, 0.724, 5.615], [1.648, 0.026, 14.482], [9.991, 2.781, 5.455], [2.599, 1.082, 12.16], [9.069, 2.975, 7.925], [7.614, 7.97, 14.498], [6.768, 6.92, 7.175], [9.789, 1.638, 8.482], [0.836, 6.633, 6.435], [9.8, 2.393, 13.913], [7.237, 9.408, 6.93], [5.115, 1.614, 11.781], [9.939, 2.081, 10.016], [9.808, 7.05, 11.102], [3.229, 7.18, 5.361], [1.272, 0.677, 5.101], [5.589, 8.161, 11.767], [5.0, 4.26, 11.062], [8.018, 9.108, 10.884], [0.389, 10.237, 16.628], [2.172, 3.076, 17.536], [0.847, 8.114, 14.401], [9.654, 5.082, 22.666], [1.597, 5.088, 22.705], [7.166, 3.34, 20.897], [5.487, 3.072, 15.16], [0.449, -0.167, 22.286], [5.188, 2.997, 17.172], [9.692, 3.332, 20.709], [1.599, 8.582, 22.705], [8.622, 8.614, 13.413], [4.399, 5.094, 22.647], [1.768, 1.417, 16.104], [3.03, 8.587, 21.171], [0.206, 3.17, 18.476], [9.316, 6.653, 18.25], [3.001, 0.014, 16.891], [4.401, 1.594, 22.649], [0.564, 1.308, 19.001], [9.691, 6.834, 20.709], [4.44, 6.839, 20.688], [3.528, 2.296, 14.808], [3.615, 1.543, 19.133], [8.282, 5.09, 21.193], [4.325, 7.142, 16.957], [8.282, 1.59, 21.193], [0.45, 6.835, 22.288], [7.168, 6.842, 20.898], [5.69, -0.158, 22.281], [4.399, 8.592, 22.645], [1.992, 6.848, 18.299], [0.451, 3.334, 22.288], [1.911, -0.166, 20.887], [4.439, 3.337, 20.692], [5.963, 7.801, 14.626], [-0.07, 2.419, 16.628], [3.158, 5.334, 19.054], [5.692, 3.341, 22.28], [8.614, 2.712, 18.296], [8.567, 8.574, 18.972], [6.839, 5.092, 22.71], [6.11, 3.476, 13.238], [1.914, 3.337, 20.89], [9.655, 8.59, 22.665], [-0.241, 10.028, 18.559], [6.865, 7.125, 17.305], [1.601, 1.584, 22.705], [8.237, 5.224, 19.148], [5.692, 6.842, 22.277], [5.656, 4.939, 18.67], [0.187, 9.716, 12.311], [7.171, 9.279, 17.552], [5.183, 6.911, 18.759], [3.241, 8.385, 19.024], [3.031, 1.587, 21.173], [6.842, 1.593, 22.715], [7.164, -0.156, 20.899], [3.92, 3.451, 18.53], [6.839, 8.593, 22.711], [3.03, 5.089, 21.173], [4.242, 10.234, 18.454], [1.911, 6.837, 20.886], [8.282, 8.593, 21.192], [0.519, 8.126, 18.663], [5.61, 5.027, 15.396], [0.452, 5.415, 18.414], [4.438, -0.16, 20.692], [9.659, 1.584, 22.662], [9.69, -0.17, 20.706], [10.076, 9.622, 14.864], [7.246, 4.047, 17.713], [5.81, 8.795, 19.019], [9.427, 8.626, 11.786], [8.932, 3.652, 14.295], [3.032, 8.747, 12.801], [3.086, 8.74, 15.244], [1.801, 10.028, 12.79], [5.726, 0.055, 17.203], [3.912, 6.392, 12.154], [8.6, 5.134, 16.722], [1.941, 6.938, 16.338], [9.066, 5.173, 15.025], [2.501, 2.519, 13.342], [9.853, 7.489, 16.34], [7.288, 2.609, 16.04], [6.027, 5.896, 12.907], [8.75, 1.748, 16.594], [5.718, 6.658, 15.988], [8.572, 0.271, 17.632], [9.286, 1.071, 14.799]]}, "run_times": ["melt and quench of 2 cells with the learned potential PET-MAD, 64 runs (163 atoms): 1,989 to 5,285 s each on 4 vCPUs (AMD EPYC, Intel Xeon).", "r²SCAN relaxation, 127 runs (163 atoms): 100 to 832 s each on 16 vCPUs (AMD EPYC, Intel Xeon).", "HSE06 single point, 4 runs (163 atoms): 403 to 799 s each on 16 vCPUs (AMD EPYC, Intel Xeon)."]}